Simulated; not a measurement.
{"material": "amorphous In₅₅Si₂₆W₁₉ oxide", "family": "amorphous oxide semiconductors", "design": {"base": "In", "second": "Si", "second_percent": 26, "third": "W", "third_percent": 19, "fourth": null, "fourth_percent": 0}, "nominal_atomic_percent": {"In": 18.87, "O": 65.69, "Si": 8.92, "W": 6.52}, "method": "One cell of this glass, which learned potentials quenched from the melt and DFT then relaxed. One cell's values scatter about the glass's. Springs kept the hot anions from pairing. So fast a quench leaves more disorder than a real glass has, and the composition may really crystallise or unmix. VASP then calculated the cells in r²SCAN+rVV10 at one k-point, without spin. A cell counts as relaxed if no force is over 0.15 eV/Å. A learned potential proposes how the ions follow a strain or a field, and directions in which it slides are pinned. That can leave one cell's modulus a fifth too high. The moduli are Voigt's averages, an upper bound. Neighbours are counted within 1.32 times the cation's usual distance to its three nearest anions, and their means are over the cations. The mean bond length averages each kind of bond's median. The formation energy is from the elements' crystals and molecules, whose runs had their own cutoff and k-meshes, with no correction. The electrons' responses are plain r²SCAN's. The spectrum is of independent electrons on a finer mesh, with the empty bands raised by HSE06's shift. Tauc's line is fitted where α is 30,000 to 200,000 per cm, and no gap is given where it ends well below the cells' lowest transitions. The index is at 633 nm, from ε∞ in a finite field, with that spectrum's dispersion.", "check_against_measurements": {"summary": "Against measurements on dense films and bulk glasses of oxides and oxynitrides, this method's mean error, and its root-mean-square error in a change, were: density 1% low and 5% (45 cases); Young's modulus 18% low and 21% (29 cases); index 1% high and 3% (34 cases); dielectric constant κ 3% low and 37% (76 cases); Tauc gap 13% low and 23% (31 cases, and 1 with no value). Over amorphous materials of all sorts, they were 1% high and 2% for 50 bond lengths, and 1% high and 13% for 53 coordination numbers. No formation energy or thermal conductivity was compared.", "properties": {"density": {"bar": "met", "least_change_taken_as_resolved": "12%"}, "Young's modulus": {"bar": "missed, with an error in a change of 21% (23% among films), against a bar of 11% and 64% for predicting no change", "least_change_taken_as_resolved": "26%"}, "refractive index": {"bar": "missed, with an error in a change of 4.1% among films, against a bar of 3.5% and 19% for predicting no change", "least_change_taken_as_resolved": "7%"}, "dielectric constant κ": {"bar": "missed, with an error in a change of 37% (45% among films), against a bar of 15% and 90% for predicting no change", "least_change_taken_as_resolved": "57%"}, "mean bond length": {"bar": "missed, with an error in a change of 2.7% among films, against a bar of 2% and 22% for predicting no change", "least_change_taken_as_resolved": "4%"}, "mean coordination number": {"bar": "missed, with an error in a change of 13% (15% among films), against a bar of 10% and 69% for predicting no change", "least_change_taken_as_resolved": "17%"}}}, "atoms_in_the_cell": {"In": 18, "O": 63, "Si": 9, "W": 6}, "density_g_per_cm3": 5.471, "youngs_modulus_gpa": 66.888, "mean_coordination": 4.879, "mean_bond_length_angstrom": 1.958, "formation_energy_ev_per_atom": -2.194, "static_dielectric_constant": 10.813, "refractive_index": 1.87, "tauc_gap_ev": 3.852, "bulk_modulus_gpa": 62.342, "shear_modulus_gpa": 25.314, "electronic_dielectric_constant": 3.369, "hse06_gap_between_levels_at_gamma_ev": 3.552, "failures": [], "structure_from_the_learned_potential": {"cubic_cell_side_angstrom": 11.077, "positions_angstrom": {"In": [[4.382, 4.91, 10.145], [9.57, 1.074, 1.752], [8.423, 3.124, 5.413], [6.532, 1.191, 2.955], [6.665, 0.84, 6.813], [4.285, 9.486, 7.974], [1.704, 7.547, 7.371], [7.689, 3.715, 0.527], [1.51, 9.595, 10.294], [3.114, 1.286, 4.134], [4.256, 3.037, 1.591], [0.949, 9.486, 3.226], [10.195, 5.617, 6.549], [1.029, 4.104, 0.612], [8.582, 6.942, 2.728], [4.513, 4.174, 4.965], [4.358, 10.764, 0.224], [7.786, 6.191, 8.844]], "O": [[1.029, 8.782, 1.126], [4.424, 9.126, 1.605], [9.685, 10.927, 0.13], [4.186, 9.279, 5.832], [9.79, 1.421, 5.258], [8.079, 7.936, 9.929], [1.729, 6.408, 1.853], [10.565, 10.79, 6.82], [1.351, 1.93, 7.575], [5.2, 10.865, 3.933], [3.934, 4.847, 6.845], [1.726, 0.259, 5.479], [6.349, 9.85, 10.869], [2.245, 0.198, 0.433], [0.115, 4.521, 2.38], [10.617, 6.693, 0.24], [10.464, 9.6, 4.553], [0.396, 0.294, 2.432], [4.311, 6.255, 2.275], [2.922, 5.141, 4.018], [0.796, 4.974, 9.854], [9.956, 6.384, 8.649], [2.395, 2.062, 2.325], [5.728, 4.174, 0.478], [2.825, 10.382, 3.383], [8.651, 10.513, 8.887], [6.215, 8.333, 8.3], [9.333, 2.664, 3.11], [4.82, 2.651, 3.555], [3.061, 4.288, 0.535], [7.667, 1.83, 1.244], [2.987, 2.704, 5.662], [1.068, 7.622, 9.403], [7.096, 1.622, 4.919], [8.625, 4.942, 2.042], [5.07, 1.15, 1.35], [6.672, 4.6, 5.007], [10.516, 7.594, 2.705], [0.351, 2.133, 0.657], [5.477, 8.08, 3.569], [5.109, 2.265, 7.036], [7.053, 7.414, 1.433], [9.583, 4.735, 4.576], [1.992, 9.577, 7.619], [3.361, 0.579, 7.853], [0.63, 6.739, 5.958], [4.819, 6.984, 10.878], [8.45, 10.977, 3.263], [3.549, 9.545, 9.907], [3.488, 3.3, 9.037], [7.804, 2.445, 7.476], [5.999, 10.76, 8.348], [8.316, 4.147, 9.584], [9.613, 1.863, 9.352], [7.926, 10.306, 6.04], [5.665, 6.699, 6.139], [7.776, 7.11, 4.525], [0.291, 10.903, 9.218], [5.69, 5.613, 8.632], [8.095, 5.941, 6.804], [3.7, 7.29, 7.84], [9.877, 3.742, 7.322], [2.726, 7.917, 3.715]], "Si": [[2.834, 6.396, 3.071], [1.385, 1.136, 1.431], [7.062, 6.112, 5.534], [0.042, 6.385, 9.771], [9.856, 0.273, 9.686], [4.749, 6.136, 7.36], [9.796, 4.184, 3.019], [8.953, 3.044, 8.455], [0.422, 7.308, 1.453]], "W": [[9.223, 10.855, 4.95], [5.263, 7.548, 1.408], [7.195, 9.428, 9.37], [4.286, 9.304, 4.076], [1.142, 0.15, 7.157], [3.386, 2.362, 7.503]]}}, "structure_relaxed_by_dft": {"cubic_cell_side_angstrom": 11.037, "positions_angstrom": {"In": [[4.39, 4.891, 10.121], [9.559, 1.017, 1.743], [8.367, 3.097, 5.42], [6.569, 1.217, 2.918], [6.605, 0.806, 6.768], [4.263, 9.512, 7.911], [1.717, 7.474, 7.348], [7.686, 3.673, 0.549], [1.534, 9.562, 10.312], [2.875, 1.45, 4.146], [4.239, 3.079, 1.632], [1.094, 9.5, 3.263], [10.171, 5.559, 6.5], [1.016, 4.09, 0.612], [8.488, 6.94, 2.698], [4.48, 4.191, 4.999], [4.402, 10.753, 0.213], [7.807, 6.115, 8.822]], "O": [[1.044, 8.77, 1.168], [4.375, 9.092, 1.6], [9.736, 10.798, 0.135], [4.32, 9.368, 5.761], [9.768, 1.433, 5.245], [8.018, 7.873, 9.895], [1.619, 6.365, 1.904], [10.496, 10.716, 6.814], [1.307, 1.926, 7.612], [5.634, 10.54, 3.7], [3.944, 4.847, 6.9], [1.605, 0.322, 5.429], [6.355, 9.826, 10.867], [2.273, 0.231, 0.428], [0.132, 4.375, 2.407], [10.559, 6.712, 0.224], [10.532, 9.557, 4.555], [0.462, 0.317, 2.456], [4.15, 6.158, 2.178], [2.893, 5.218, 4.122], [0.811, 4.974, 9.819], [9.945, 6.359, 8.595], [2.325, 2.166, 2.276], [5.734, 4.185, 0.532], [2.997, 10.482, 3.427], [8.654, 10.428, 8.847], [6.179, 8.362, 8.231], [9.183, 2.637, 3.066], [4.696, 2.614, 3.623], [3.036, 4.241, 0.489], [7.665, 1.741, 1.142], [2.806, 2.843, 5.696], [1.075, 7.631, 9.369], [7.015, 1.64, 4.894], [8.618, 4.939, 2.016], [5.05, 1.197, 1.37], [6.625, 4.611, 4.942], [10.4, 7.587, 2.697], [0.296, 2.105, 0.605], [5.357, 7.829, 3.515], [4.997, 2.189, 6.873], [6.96, 7.329, 1.392], [9.537, 4.682, 4.566], [1.993, 9.511, 7.473], [3.271, 0.555, 7.766], [0.678, 6.642, 5.92], [4.709, 6.952, 10.811], [8.512, 10.92, 3.275], [3.547, 9.552, 9.855], [3.537, 3.243, 9.025], [7.707, 2.428, 7.481], [5.964, 10.795, 8.397], [8.308, 4.099, 9.576], [9.57, 1.802, 9.312], [7.915, 10.262, 6.018], [5.655, 6.696, 6.131], [7.779, 7.125, 4.534], [0.338, 10.845, 9.168], [5.716, 5.621, 8.633], [8.067, 5.871, 6.772], [3.713, 7.312, 7.824], [9.81, 3.69, 7.288], [2.683, 7.965, 3.672]], "Si": [[2.761, 6.403, 3.091], [1.377, 1.167, 1.389], [7.039, 6.106, 5.505], [0.057, 6.386, 9.736], [9.851, 0.224, 9.651], [4.767, 6.154, 7.374], [9.734, 4.137, 3.012], [8.898, 2.991, 8.435], [0.363, 7.319, 1.473]], "W": [[9.266, 10.792, 4.971], [5.169, 7.477, 1.406], [7.169, 9.392, 9.345], [4.413, 9.295, 3.989], [1.128, 0.137, 7.152], [3.307, 2.378, 7.467]]}}, "run_times": ["melt and quench on the learned potential PET-MAD-S 1.6 (with VASP's single points, to correct its pressure), 6 runs (96 to 101 atoms): 3,456 to 5,032 s each on 16 vCPUs (AMD EPYC).", "r²SCAN+rVV10 relaxation in VASP, 6 runs (96 to 101 atoms): 501 to 4,022 s each on 16 vCPUs (AMD EPYC, Intel Xeon).", "r²SCAN response to a field in VASP, 4 runs (96 to 101 atoms): 1,204 to 3,341 s each on 16 vCPUs (AMD EPYC, Intel Xeon).", "r²SCAN+rVV10 force constants in VASP, 4 runs (96 to 101 atoms): 832 to 1,239 s each on 16 vCPUs (AMD EPYC).", "r²SCAN+rVV10 elastic constants in VASP, 6 runs (96 to 101 atoms): 1,565 to 1,987 s each on 16 vCPUs (AMD EPYC).", "HSE06 levels in VASP, 4 runs (96 to 101 atoms): 316 to 395 s each on 16 vCPUs (AMD EPYC).", "r²SCAN optical spectrum in VASP, 4 runs (96 to 101 atoms): 1,097 to 2,611 s each on 16 vCPUs (AMD EPYC, Intel Xeon).", "r²SCAN response to a field in VASP (again, by damped steps, as the Born charges had missed their sum rule) (97 atoms): 6,365 s on 16 vCPUs (AMD EPYC)."]}